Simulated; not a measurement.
{"material": "Fm-3m VN(100) on P6₃/mmc Pt₂Si₃(0001)", "family": "joints between two conductors", "design": {"substrate": "Pt2Si3", "film": "VN", "fit": 1}, "method": "One abrupt interface between two stoichiometric slabs in vacuum, at 0 K, with the film strained to the substrate. Indices are on the axes of each space group's standard setting. Each crystal was relaxed beforehand in r²SCAN+rVV10 in VASP. The learned potential PET-MAD ranked its faces and endings, and with D3 chose the arrangement, and but for magnetic metals and some other magnets set the film's thinning and inner displacements and each slab's far face, which DFT holds as they are. r²SCAN+rVV10 in our DFT code (PAW, 480 eV, dipole correction) relaxed up to 6 Å on each side of the interface, and the same atoms of each slab alone, for up to three pairs of endings. The values are those of the pair with the highest work of separation less the cost of its two cuts, which is the potential's less what the bare slabs gain in DFT.", "check_against_measurements": {"summary": "The works were compared with published values for 30 pairs. The 6 pairs of solid elements, whose values rest on estimated surface energies, were 0.27 J/m² off (root mean square), but the 24 of a metal on a carbide, nitride or boride, mostly measured as liquid drops and then raised by 28% (the median by which the solid metals' calculated surface energies exceed their liquids' measured surface tensions), were 1.3 J/m² too high on average, and their differences hardly beat predicting none (1.15 against 1.26 J/m²). The work functions of 41 faces, nearly all of elements, were 0.31 eV off, and 0.11 eV too low on average. Works between other compounds, and the distance, are unchecked. About a fifth of the library was added after this comparison: most of its magnets, ordered alloys and semimetals, every crystal of over 24 atoms, and those with Pr, Nd or a noble gas.", "properties": {"work of separation": {"bar": "missed, with an error in a change of 1.18 J/m², against a bar of 0.45 and 1.44 for predicting no change", "least_change_taken_as_resolved": "1.45 J/m²"}, "contact potential": {"bar": "missed, with an error in a change of 0.41 eV, against a bar of 0.30 and 0.82 for predicting no change", "least_change_taken_as_resolved": "0.45 eV"}}}, "warnings": ["VN is taken to have no magnetic order, and so has no spin here, whether or not r²SCAN would give it a moment.", "Nothing tests how far the two crystals would react in time, or whether this interface could be grown. Other faces, endings or oxygen contents can give very different values."], "substrate": {"formula": "Pt2Si3", "space_group": "P6_3/mmc", "lattice_lengths_A": [3.903, 3.903, 12.003], "face": "(0001)", "cells_in_the_ending": 1, "outer_planes_before_relaxing": "Si, Pt at 0.9 Å, Si at 2.2 Å", "on_the_relaxed_bare_face": "each element's outermost atom lies at a depth of 0.0 Å for Si and 0.6 Å for Pt", "bare_work_function_eV": 4.39}, "film": {"formula": "VN", "space_group": "Fm-3m", "lattice_lengths_A": [4.099, 4.099, 4.099], "face": "(100)", "cells_in_the_ending": 1, "outer_planes_before_relaxing": "VN, VN at 2.0 Å", "on_the_relaxed_bare_face": "each element's outermost atom lies at a depth of 0.0 Å for N and 0.4 Å for V", "note": "The lattice lengths are the unstrained crystal's, and the bare levels the strained film's.", "bare_work_function_eV": 3.74}, "fit": "5 cells of VN(100) on 3 of Pt₂Si₃(0001), with [001] along [11-20], in 39.6 Å² and 90 atoms; the film is strained by −1.1% and −4.8% in the plane and +2.0% along its normal", "values": {"work_of_separation_J_per_m2": 1.54, "shortest_distance_across_A": 1.83, "contact_potential_eV": -0.65}, "standard_errors": {"work_of_separation_J_per_m2": 0.03, "contact_potential_eV": 0.11}, "definitions": {"work_of_separation_J_per_m2": "The energy to part the interface into two relaxed slabs, with the film still strained.", "shortest_distance_across_A": "The shortest distance between an atom of the substrate and one of the film.", "contact_potential_eV": "The film's work function less the substrate's, on the bare faces that join.", "standard_errors": "Rough allowances for tied endings, a field in a slab, charge in r²SCAN's bands or a semimetal's gap on the k-mesh. They aren't statistical, and leave out the method's own error."}, "search": ["the learned potential PET-MAD, with D3's dispersion, relaxed 30 placings of 3 pairs of endings, and has a work of separation of 1.57 J/m² for this one", "Pt₂Si₃ ends, before relaxing and in one cell of its face, in Si, Pt at 0.9 Å, Si at 2.2 Å", "VN ends, before relaxing and in one cell of its face, in VN, VN at 2.0 Å"], "other_endings": ["in the same DFT with Pt₂Si₃ ending in Pt, Si at 0.9 Å, Si at 2.4 Å, which ranks 0.07 J/m² behind: contact potential −0.69 eV and work of separation 1.55 J/m², with a bare work function of 4.43 eV for Pt₂Si₃ and N–Pt nearest across (its joined cell's furthest atom, of Pt, moved 0.60 Å)", "in the same DFT with Pt₂Si₃ ending in Si, Pt at 1.4 Å, Si at 2.2 Å, which ranks 0.15 J/m² behind: contact potential −0.43 eV and work of separation 1.47 J/m², with a bare work function of 4.17 eV for Pt₂Si₃ and N–Si nearest across (its joined cell's furthest atom, of Si, moved 0.51 Å)", "another pair of endings ties with the first, in this ranking or in the potential's alone, so its values could have come first"], "bonding": "shortest distance across 1.83 Å (N–Si, the film's atom first); contacts within 1.17 times their covalent radii and 0.7 Å of both atoms' shortest: N–Si 5.1 per nm² at 1.83–1.86 Å, V–Si 2.5 per nm² at 2.49 Å, V–Pt 5.1 per nm² at 3.13–3.20 Å", "structure": {"cell_A": [[3.903, 0.0, 0.0], [-1.951, 10.139, 0.0], [0.0, 0.0, 36.0]], "symbols": "Si Pt Si Pt Si Si Pt Si Pt Si Si Pt Si Pt Si Si Pt Si Pt Si Si Pt Si Pt Si Si Pt Si Pt Si V N V N V N V N V N V N V N V N V N V N V N V N V N V N V N V N V N V N V N V N V N V N V N V N V N V N V N V N V N V N", "substrate_atoms": 30, "positions_from_the_learned_potential_A": [[1.96, 1.15, 6.55], [0.01, 2.27, 7.23], [0.0, 0.02, 8.47], [-0.01, 2.25, 9.94], [1.94, 1.13, 10.81], [-0.04, 2.28, 12.35], [1.88, 1.16, 13.17], [-1.56, 9.95, 14.72], [2.44, 0.95, 15.84], [0.47, 1.83, 16.83], [0.01, 4.53, 6.55], [1.96, 5.65, 7.23], [1.96, 3.4, 8.47], [1.94, 5.63, 9.94], [-0.01, 4.51, 10.81], [1.96, 5.67, 12.35], [0.0, 4.56, 13.2], [2.27, 3.22, 14.6], [0.39, 4.12, 15.88], [2.33, 5.39, 16.6], [1.96, 7.91, 6.55], [0.01, 9.03, 7.23], [0.0, 6.78, 8.47], [-0.01, 9.01, 9.94], [1.94, 7.89, 10.81], [-0.08, 9.02, 12.35], [1.84, 7.92, 13.2], [0.45, 6.5, 14.92], [-1.43, 7.74, 15.91], [0.48, 8.93, 16.78], [0.42, 5.07, 29.17], [0.42, 3.05, 29.45], [2.37, 5.06, 27.37], [0.42, 5.06, 27.2], [0.42, 5.07, 25.14], [2.37, 5.07, 25.14], [2.38, 5.35, 23.2], [0.42, 5.19, 23.08], [0.42, 5.1, 20.98], [2.38, 5.26, 21.12], [2.38, 5.22, 19.09], [0.42, 5.31, 18.97], [0.42, 9.13, 29.17], [0.42, 7.1, 29.45], [-1.53, 9.12, 27.37], [0.42, 9.12, 27.2], [0.42, 9.12, 25.14], [-1.54, 9.12, 25.14], [-1.53, 9.42, 23.21], [0.42, 9.29, 23.0], [0.42, 9.25, 20.79], [-1.53, 9.32, 21.01], [-1.52, 9.12, 18.99], [0.43, 9.25, 18.6], [2.37, 7.1, 29.17], [2.37, 5.07, 29.45], [0.42, 7.09, 27.37], [2.37, 7.09, 27.2], [2.37, 7.1, 25.14], [0.42, 7.1, 25.14], [0.43, 7.23, 23.2], [2.38, 7.33, 23.08], [2.38, 7.34, 20.97], [0.43, 7.21, 21.1], [0.42, 7.28, 19.15], [2.37, 7.21, 18.99], [2.37, 3.04, 29.17], [2.37, 1.02, 29.45], [0.42, 3.04, 27.37], [2.37, 3.04, 27.2], [2.37, 3.04, 25.14], [0.42, 3.04, 25.14], [0.42, 3.14, 23.16], [2.37, 3.22, 23.02], [2.38, 3.23, 20.85], [0.42, 3.12, 20.97], [0.42, 3.37, 18.88], [2.37, 3.3, 18.77], [0.42, 1.02, 29.17], [-1.53, 9.13, 29.45], [2.37, 1.01, 27.37], [0.42, 1.01, 27.2], [0.42, 1.01, 25.14], [2.37, 1.01, 25.14], [2.38, 1.21, 23.18], [0.43, 1.19, 22.98], [0.42, 1.13, 20.64], [2.38, 1.17, 20.89], [2.38, 1.4, 18.83], [0.43, 1.18, 18.6]], "relaxed_positions_A": [[1.96, 1.15, 6.55], [0.01, 2.27, 7.23], [0.0, 0.02, 8.47], [-0.01, 2.25, 9.94], [1.94, 1.13, 10.81], [-0.06, 2.27, 12.34], [1.88, 1.14, 13.19], [-1.75, 10.03, 14.65], [2.23, 1.03, 15.86], [0.26, 1.88, 16.87], [0.01, 4.53, 6.55], [1.96, 5.65, 7.23], [1.96, 3.4, 8.47], [1.94, 5.63, 9.94], [-0.01, 4.51, 10.81], [1.9, 5.65, 12.34], [-0.06, 4.54, 13.22], [2.14, 3.29, 14.59], [0.26, 4.16, 15.94], [2.19, 5.49, 16.68], [1.96, 7.91, 6.55], [0.01, 9.03, 7.23], [0.0, 6.78, 8.47], [-0.01, 9.01, 9.94], [1.94, 7.89, 10.81], [-0.1, 9.0, 12.35], [1.82, 7.9, 13.22], [0.29, 6.55, 14.98], [-1.63, 7.83, 15.95], [0.29, 9.02, 16.81], [0.24, 5.34, 29.34], [0.24, 3.32, 29.62], [2.19, 5.33, 27.53], [0.24, 5.33, 27.37], [0.24, 5.34, 25.31], [2.19, 5.34, 25.31], [2.19, 5.43, 23.35], [0.24, 5.26, 23.21], [0.24, 5.2, 21.07], [2.19, 5.35, 21.23], [2.19, 5.27, 19.16], [0.24, 5.37, 19.07], [0.24, 9.4, 29.34], [0.24, 7.37, 29.62], [-1.71, 9.39, 27.53], [0.24, 9.39, 27.37], [0.24, 9.4, 25.31], [-1.71, 9.4, 25.31], [-1.71, 9.51, 23.35], [0.24, 9.38, 23.11], [0.24, 9.36, 20.87], [-1.71, 9.48, 21.08], [-1.7, 9.2, 19.06], [0.24, 9.32, 18.62], [2.19, 7.37, 29.34], [2.2, 5.34, 29.62], [0.24, 7.36, 27.53], [2.2, 7.36, 27.37], [2.19, 7.37, 25.31], [0.24, 7.37, 25.31], [0.25, 7.29, 23.36], [2.2, 7.44, 23.19], [2.2, 7.53, 21.05], [0.24, 7.32, 21.2], [0.24, 7.35, 19.24], [2.19, 7.26, 19.08], [2.19, 3.32, 29.34], [2.2, 1.29, 29.62], [0.24, 3.31, 27.53], [2.2, 3.31, 27.37], [2.19, 3.31, 25.31], [0.24, 3.31, 25.31], [0.25, 3.19, 23.36], [2.2, 3.31, 23.16], [2.19, 3.27, 20.92], [0.24, 3.22, 21.12], [0.24, 3.4, 19.05], [2.19, 3.36, 18.86], [0.24, 1.29, 29.34], [-1.71, 9.4, 29.62], [2.19, 1.28, 27.53], [0.24, 1.28, 27.37], [0.24, 1.28, 25.31], [2.19, 1.28, 25.31], [2.2, 1.26, 23.39], [0.24, 1.28, 23.07], [0.24, 1.28, 20.73], [2.2, 1.26, 20.99], [2.19, 1.45, 18.95], [0.24, 1.26, 18.62]], "largest_force_eV_per_A": 0.082}, "run_times": ["structure search with the learned potential PET-MAD and D3 (90 atoms): 272 s on 16 vCPUs (AMD EPYC).", "r²SCAN+rVV10 relaxation of a slab in our DFT code, 8 runs (30 to 90 atoms): 42 to 666 s each on 16 vCPUs (Intel Xeon).", "r²SCAN+rVV10 single point of a slab in our DFT code, 7 runs (30 to 90 atoms): 30 to 343 s each on 16 vCPUs (AMD EPYC, Intel Xeon)."]}